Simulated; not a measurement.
{"formula": "PuBrF", "space_group": "P4/nmm", "property": "altermagnetism and spin splitting", "method": {"name": "r²SCAN+U (U = 1 eV on Pu)", "program": "dft", "known_error": "Its classing of a given order agreed with a second analysis for all 137 antiferromagnets in our tests, so it is as sure as the calculated order and structure."}, "notes": ["These values belong to the calculated collinear order, which may well not be the real one, and another order would have others.", "In the calculated order, spins are opposed in all of the Pu–Pu pairs at 4.17 Å and in none at 4.21 Å. The real crystal's pattern can be another.", "The values leave out spin–orbit coupling.", "The remaining notes are on the crystal's structure and ground state.", "The moments on plutonium are the spins alone, without the orbital moment, which opposes the spin and is usually as large or larger. The real moments on plutonium, and their order, may be quite different, and in many such metals they vanish. With five 5f electrons plutonium's real moment is about 1 μB at most, and with six it is zero, so a larger spin here doesn't mean a larger real moment.", "r²SCAN+U can choose the wrong magnetic order, or give one to a crystal that really has none."], "caution": "The crystal's structure or ground state is in some doubt; see the notes after the results.", "values": {"is_altermagnet": false, "largest_spin_moment_within_a_sphere_μB": 5.27}, "structure": {"origin_choice": 2, "cell": {"a": 4.211, "c": 7.331}, "sites": [["Pu", "2c", 0.25, 0.25, 0.199], ["Br", "2c", 0.25, 0.25, 0.6477], ["F", "2a", 0.75, 0.25, 0]], "relaxed_in": "r²SCAN+U (U = 1 eV on Pu)", "starting_structure": "a calculated one from the Alexandria database"}, "ground_state": {"method": "r²SCAN+U", "program": "dft", "energy_above_hull_meV_per_atom": 0, "magnetic_order": "antiferromagnetic", "kind_of_order_is_decided_in_this_method": false}, "notes_on_the_results": {"notes": ["It isn't an altermagnet, since a translation takes one spin's atoms to the other's, which makes the two spins' bands the same at every k-point. None of the orders that were searched is one.", "The remaining notes are on the crystal's structure and ground state.", "The lowest calculated mixture of competing phases rests on the fitted energy of Pu, with which that metal's compounds can be off by 1 eV for each of its atoms. Alloys and other metal-rich compounds of Pu are left out in r²SCAN+U, and one of them might lower the mixture.", "The magnetic order is undecided, since the lowest states are too close to rank with confidence.", "The crystal comes out as a metal with its U, which suits insulators: a U favours moments, and an order of charges or orbitals that would open a gap can be missed.", "Spin–orbit coupling takes the ground state's density of states at the Fermi level from 0.15 to 0.00 per eV per atom."]}}